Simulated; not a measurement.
{"formula": "Fe2B", "space_group": "I4/mcm", "property": "relaxed structure and ground state", "method": {"name": "r²SCAN", "program": "dft", "in_general": "The crystal is relaxed with density functional theory in a plane-wave PAW code, using r²SCAN, a meta-GGA functional, with spin. DFT starts from a learned potential's guess (PET-MAD or PET-OMat) where that lies near the starting structure, and from the starting structure too where the guess goes far. A few collinear magnetic orders are tried wherever a moment survives, and the relaxation keeps the starting symmetry unless such an order lowers it. All this is at 0 K, for perfectly ordered crystals, without zero-point energy, spin–orbit coupling, a Hubbard U or long-range dispersion forces.", "caveats": ["In our tests r²SCAN made most magnetic metals' net moments too large, a few by over half. A weak moment can be several times too large, and even a large one may not be real.", "r²SCAN puts the magnetic metals Cr, Fe and Co too low in energy beside many of their compounds, so one that has been made can seem unstable, most of all where that element is among its competing phases. In our tests, the formation energies of CoSb, Co₂P, Zr₂Co, HfCo₂, FeGe, FeSi and Cr₃Si lay about 0.1 to 0.2 eV per atom above measured ones, but those of Pt's alloys with Cr or Fe (CrPt₃, FePt, FePt₃ and Fe₃Pt) lay about as far below."]}, "notes": ["r²SCAN puts the magnetic metals Cr, Fe and Co too low in energy beside many of their compounds, so one that has been made can seem unstable, most of all where that element is among its competing phases. In our tests, the formation energies of CoSb, Co₂P, Zr₂Co, HfCo₂, FeGe, FeSi and Cr₃Si lay about 0.1 to 0.2 eV per atom above measured ones, but those of Pt's alloys with Cr or Fe (CrPt₃, FePt, FePt₃ and Fe₃Pt) lay about as far below.", "In our tests r²SCAN made most magnetic metals' net moments too large, a few by over half. A weak moment can be several times too large, and even a large one may not be real."], "structure": {"cell": {"a": 5.09, "c": 4.238}, "sites": [["Fe", "8h", 0.1675, 0.6675, 0], ["B", "4a", 0, 0, 0.25]], "relaxed_in": "r²SCAN", "starting_structure": "a measured one from the Crystallography Open Database", "before_relaxation": {"space_group": "I4/mcm", "cell": {"a": 5.109, "c": 4.249}, "sites": [["Fe", "8h", 0.1661, 0.6661, 0], ["B", "4a", 0, 0, 0.25]]}}, "values": {"volume_Å3_per_atom": 9.15, "density_g_per_cm3": 7.41, "formation_energy_eV_per_atom": -0.243, "cohesive_energy_eV_per_atom": 5.42, "band_gap_eV": 0.0, "magnetic_order": "ferromagnetic", "net_spin_moment_μB_per_formula_unit": 4.64, "largest_atomic_spin_moment_μB": 2.45}, "measured": ["Measured at an unlisted temperature: a = 5.109 Å and c = 4.249 Å (Anisotropy in single-crystal refractory compounds, Proceedings of an international symposium 1, 3, 1968; COD 1511153). The relaxed volume is 1.0% smaller. In the measured cell, the relaxed fractional coordinates put every atom within 0.01 Å of its measured place."], "notes_on_the_results": {"notes": ["Relaxed Fe₂B: space group I4/mcm, 6 atoms in the primitive cell, 9.15 Å³ per atom, 7.41 g/cm³", "Neighbours: Fe has 4 B at 2.17 Å and 11 Fe at 2.41 to 2.72 Å. B has 2 B at 2.12 Å and 8 Fe at 2.17 Å.", "Formation energy: −0.243 eV per atom, from ferromagnetic bcc Fe (space group Im-3m) and α-rhombohedral B (space group R-3m).", "Cohesive energy: 5.42 eV per atom, from free atoms. The elements' own are Fe 4.67, B 6.19. The calculated values leave out spin–orbit coupling, which lowers the cohesive energy of this crystal by 0.04 eV per atom, to 5.38. That estimate has only the changes in the elements' own cohesive energies.", "Magnetism: ferromagnetic, with a net moment of 4.64 μB per formula unit (μ₀M = 1.969 T). The moments within atomic spheres, whose radii are about 0.4 of each atom's shortest bond and so grow with it, are Fe 2.45, B −0.18 μB.", "This is the lowest state found from ten collinear starts. On the structure relaxed from parallel spins, rougher runs with fewer k-points give the states these energies in meV per Fe, by the share of Fe–Fe pairs that are opposed: parallel, 0; 1/3 at 2.42 Å, none at 2.68 Å and half at 2.72 Å, +173; 1/3 at 2.42 Å, half at 2.68 Å and none at 2.72 Å, +185; 1/3 at 2.42 Å, half at 2.68 Å and half at 2.72 Å, +244; all at 2.42 Å, half at 2.68 Å and half at 2.72 Å, +417. With each relaxed and with the full k-points, the best other state lies 164 meV per Fe higher. The list leaves out further states, from +267 up.", "Band gap (r²SCAN): none, so it is a metal. The density of states at the Fermi level, averaged over about 0.1 eV, is 0.51 per eV per atom. Its spin polarisation is 58%, in favour of the minority spin."]}, "run_times": {"this_calculation": ["r²SCAN single point, 14 runs: from 4 s (6 atoms, 9×9×9 k-mesh, light settings) to 33 s (6 atoms, 12×12×12 k-mesh, spin-polarised) on 4 vCPUs, summing to 2.6 min.", "r²SCAN single point (24 atoms, 192 k-points, spin-polarised, light settings): 15 s on 16 vCPUs (Intel Xeon).", "r²SCAN relaxation, 3 runs (spin-polarised): from 5 s (6 atoms, 9×9×9 k-mesh, 6 steps) to 24 s (12 atoms, 350 k-points, 9 steps) on 16 vCPUs (Intel Xeon), summing to 45 s.", "r²SCAN relaxation (12 atoms, 375 k-points, spin-polarised, 6 steps): 3 s on one H100 GPU.", "r²SCAN single point with band energies (6 atoms, 12×12×12 k-mesh, bands at 349 k-points, spin-polarised): 9 s on 16 vCPUs (Intel Xeon).", "Together these used 29 vCPU-minutes and 3 s of an H100."]}}